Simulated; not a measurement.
{"formula": "Ca2Ni3PtP4", "space_group": "P-4m2", "property": "band gap", "method": {"name": "HSE06, without phonons or spin–orbit coupling, but for the values that name the coupling", "program": "dft", "known_error": "In our tests HSE06 closed several narrow gaps, of up to 0.3 eV, and an optical one of 0.75 eV. A zero can also be false where the real crystal has a lower symmetry."}, "values": {"band_gap_eV": 0.0, "band_gap_with_spin_orbit_eV": 0.0}, "structure": {"cell": {"a": 4.004, "c": 9.327}, "sites": [["Ca", "2g", 0, 0.5, 0.2595], ["Ni", "1a", 0, 0, 0], ["Ni", "2g", 0, 0.5, 0.6144], ["Pt", "1b", 0.5, 0.5, 0], ["P", "1c", 0.5, 0.5, 0.5], ["P", "1d", 0, 0, 0.5], ["P", "2g", 0, 0.5, 0.8559]], "relaxed_in": "r²SCAN", "starting_structure": "a calculated one from the Alexandria database"}, "ground_state": {"method": "r²SCAN", "program": "dft", "energy_above_hull_meV_per_atom": 90, "band_gap_eV": 0.0, "band_gap_with_spin_orbit_eV": 0.0, "magnetic_order": "none"}, "notes_on_the_results": {"notes": ["When HSE06 is made self-consistent with spin–orbit coupling, there is still no gap."]}, "run_times": {"this_property": ["HSE06 single point with band energies (10 atoms, 147 k-points, bands at 6 k-points): 40 s on 16 vCPUs (AMD EPYC).", "r²SCAN+SOC single point with band energies (10 atoms, 192 k-points, with a search for the band edges over many further k-points): 22 s on 16 vCPUs (AMD EPYC).", "HSE06+SOC single point with band energies (10 atoms, 147 k-points, bands at 3 k-points): 2.5 min on 32 vCPUs (AMD EPYC).", "Together these used 95 vCPU-minutes."]}}